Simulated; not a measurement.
{"formula": "LuCm(PO4)2", "space_group": "I-4m2", "property": "magnetocrystalline anisotropy and orbital moments", "method": {"name": "r²SCAN with spin–orbit coupling, in the projected form, self-consistently", "program": "dft", "known_error": "On insulators with first-row d³ or high-spin d⁵ ions in our tests, it missed the measured anisotropy by up to 0.35 meV per magnetic atom. On eight of those in the DFT code, second variation missed by up to 0.13 meV, which was half of that crystal's measured value, and gave the wrong sign for one with a tiny anisotropy. r²SCAN has no unique form for spins that can tilt. On 60 random magnets with small cells, in the DFT code but with older PAW data and coarser k-meshes, the spin–orbit part in its multicollinear form, which we trust less, differed from the projected form's by a median of 21%, and had the other sign for 6."}, "notes": ["These values belong to the calculated collinear order, which may well not be the real one, and another order would have others.", "The anisotropy is for 0 K, and includes the dipolar energy.", "The remaining notes are on the crystal's structure and ground state.", "Nearly all the compounds of Cm from which the hull is built are copies of like elements' compounds, so a missing competing phase is likelier than usual.", "The gap in r²SCAN is typically 20 to 30% too narrow, by our tests.", "With spin–orbit coupling a gap in r²SCAN is usually too narrow, so it needn't be nearer the real one than the gap without.", "r²SCAN can choose the wrong magnetic order, or give one to a crystal that really has none."], "caution": "The crystal's structure or ground state is in some doubt; see the notes after the results.", "structure": {"cell": {"a": 6.949, "c": 6.075}, "sites": [["Lu", "2a", 0, 0, 0], ["Cm", "2c", 0, 0.5, 0.25], ["P", "2b", 0, 0, 0.5], ["P", "2d", 0, 0.5, 0.75], ["O", "8i", 0.1706, 0, 0.6615], ["O", "8i", 0.3226, 0, 0.0963]], "relaxed_in": "r²SCAN", "starting_structure": "a guess, made by putting other elements into another crystal's structure, with its cell estimated from like compounds, by learned potentials and a fit to DFT's volumes"}, "values": {"anisotropy_constant_MJ_per_m3": 0.54, "anisotropy_energy_meV_per_magnetic_atom": 0.49, "easy_axis": "c", "direction_is_clear_of_the_known_error": true}, "ground_state": {"method": "r²SCAN", "program": "dft", "energy_above_hull_meV_per_atom": 24, "magnetic_order": "ferromagnetic", "kind_of_order_is_decided_in_this_method": false}, "notes_on_the_results": {"notes": ["The anisotropy is from self-consistent runs with spin–orbit coupling, which is too strong in a 5f shell for second variation. In r²SCAN, without the coupling, the spin moments within atomic spheres are Cm 6.44 μB. Without spin–orbit coupling, and on a rough k-mesh, the gap is about 4.7 eV. With the coupling, the narrowest in the self-consistent runs is 3.78 eV.", "The easy axis is c. Spins at right angles to it, along a, cost 0.49 meV per magnetic atom more, so K = 0.54 MJ/m³. Within the plane, a is easier than [110] by 0.12 meV per magnetic atom.", "The half-filled 5f shell's orbital moment isn't found here, so no magnetisation, anisotropy field or hardness is given. None of our tests had such a shell.", "The dipolar part is summed over the spin density of the run without spin–orbit coupling. It leaves out each atom's field on itself, taking an atom to be all the points that lie nearest to it.", "In its projected form, r²SCAN sees the spin density only along the direction that is being tested, so a tilt of the spins away from that direction has no exchange field.", "The finest k-mesh has 192 points, with a smearing of 0.05 eV. The directions are compared by their free energies at that smearing. The PAW data and the cutoff, of 594 eV, are the defaults of the DFT code.", "The remaining notes are on the crystal's structure and ground state.", "The magnetic order is undecided, since the lowest states are too close to rank with confidence.", "The gap depends on the order: in r²SCAN and on the same k-points, another state, with opposed spins and no net moment, has a gap that is 0.10 eV wider."]}, "run_times": {"this_property": ["r²SCAN single point (12 atoms, 4×4×4 k-mesh, spin-polarised): 12 s on 8 vCPUs (Intel Xeon).", "NumPy and SciPy, dipolar sum over the spin density: 6 s on 8 vCPUs (Intel Xeon).", "r²SCAN single point with force-theorem magnetic anisotropy, continued from the converged state (12 atoms, 4×4×4 k-mesh, spin-polarised): 38 s on 8 vCPUs (Intel Xeon).", "r²SCAN+SOC single point, 6 runs (12 atoms, non-collinear): from 27 s (4×4×4 k-mesh) to 80 s (192 k-points) on 8 vCPUs (Intel Xeon), summing to 4.7 min.", "Together these used 45 vCPU-minutes."]}}